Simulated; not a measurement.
{"formula": "NbW6Mo", "space_group": "Cmmm", "property": "Bader charges", "method": {"name": "r²SCAN, with Bader's analysis of the density", "program": "our DFT code", "known_error": "In our tests on over 100 crystals, our DFT code's and VASP's mean charges of an element differed by 0.01 e in the median, and by about 0.3 e at most, in perchlorates, where our DFT code's match a calculation with all the electrons."}, "notes": ["Sites are numbered by element in the order of the structure's list, and are given only where an element's atoms differ by 0.05 e or more.", "A Bader charge is not an oxidation state: in a salt it's usually smaller, and in an alloy it also counts how the atoms share the space.", "Our own script averages the atoms' charges, and gives any maximum of the density on a bond between two like atoms of a non-metal or metalloid to those atoms.", "Electrons between the atoms, as in an electride, count as an atom's unless the density has a maximum there.", "The values leave out spin–orbit coupling."], "structure": {"cell": {"a": 6.364, "b": 8.991, "c": 4.499}, "sites": [["Nb", "2a", 0, 0, 0], ["W", "4e", 0.25, 0.25, 0], ["W", "4h", 0.2522, 0, 0.5], ["W", "4j", 0, 0.2497, 0.5], ["Mo", "2b", 0.5, 0, 0]], "relaxed_in": "r²SCAN", "starting_structure": "a calculated one from the Alexandria database"}, "values": {"mean_charges_e": {"Nb": 0.82, "W": -0.16, "Mo": 0.12}, "charges_of_unlike_sites_e": {"W1": -0.17, "W2": -0.17, "W3": -0.12}, "mean_basin_volumes_Å3": {"Nb": 13.3, "W": 16.7, "Mo": 15.1}}, "ground_state": {"method": "r²SCAN", "program": "our DFT code", "energy_above_hull_meV_per_atom": 14, "magnetic_order": "none"}, "run_times": {"this_property": ["Our DFT code, r²SCAN single point with Bader charges (8 atoms, 672 k-points): 80 s on 4 vCPUs (Intel Xeon)."]}}